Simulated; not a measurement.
{"formula": "Nb3B4", "space_group": "Immm", "property": "dilute substitutional solute", "of": {"solute": "La", "on_the_site_of": "Nb"}, "method": {"name": "r²SCAN supercell, relaxed in a fixed cell and corrected for its strain", "program": "dft", "known_error": "In pure non-magnetic metals, plain r²SCAN missed 22 measured heats of solution by 0.13 eV on average and up to 0.5, 32 changes of volume by 0.6 Å³ and up to 3.8, with transition metals' the worst, and 18 bindings with a vacancy by 0.07 eV and up to 0.2, and all three heats at saturation were 0.3 to 0.7 eV too high; no compound was checked."}, "notes": ["One atom of La took the place of one of Nb in a supercell of 63 atoms that repeats every 9.4 Å, and the atoms were relaxed in the fixed cell. Each of two unlike sites was calculated.", "An element's sites are numbered in the order in which the structure lists them."], "structure": {"cell": {"a": 3.145, "b": 3.302, "c": 14.096}, "sites": [["Nb", "2a", 0, 0, 0], ["Nb", "4j", 0.5, 0, 0.185], ["B", "4i", 0, 0, 0.4358], ["B", "4j", 0.5, 0, 0.3678]], "relaxed_in": "r²SCAN", "starting_structure": "a calculated one from the Materials Project"}, "values": {"replaces": "Nb", "site": ["Nb", "2a", 0, 0, 0], "heat_of_solution_from_its_element_eV": 3.62, "chemical_potential_of_the_replaced_atom_for_that_heat_from_its_element_eV": -1.2, "heat_of_solution_at_saturation_eV": 3.97, "change_of_volume_Å3_per_solute_atom": 13.8}, "ground_state": {"method": "r²SCAN", "program": "dft", "energy_above_hull_meV_per_atom": 0, "magnetic_order": "none"}, "notes_on_the_results": {"notes": ["Its heat of solution on Nb1 is 3.62 eV, counted from double hcp La (space group P6_3/mmc). That is for the growth of the host that favours the solute most, with a chemical potential, counted from the element at 0 K, of −1.20 eV for Nb, in equilibrium with solid Nb₂B₃ from the Materials Project. The heat would be 4.05 eV on Nb2. At saturation the heat on Nb1 is 3.97 eV, with chemical potentials, counted from the elements at 0 K, of −0.10 eV for La and −0.95 eV for Nb, in equilibrium with solid Nb₅B₆ from the Materials Project and solid LaB₄ from the Materials Project. The higher the heat at saturation, the less dissolves there. The other elements' sites weren't calculated, and may be cheaper.", "With the La on Nb1, relaxing moves the nearest atoms: 12 B by 0.10 Å outwards. The La stays on the site, and as nearest neighbours has 12 B at 2.55 to 2.60 Å and 4 Nb at 3.06 Å. By the cell's stress and the host's bulk modulus, each atom of La would swell the crystal by 13.8 Å³, or 132% of a mean atom's volume. For the fixed cell's strain, 0.17 eV has been taken off its energy there. For a large misfit, larger cells changed the heats by up to 0.2 eV in our three tests, and may change them by more. This state has no moments, and no run started with one on the solute.", "On Nb2 the La would change the volume by +12.5 Å³, and has 7 B at 2.54 to 2.62 Å and 4 Nb at 2.89 Å.", "No site between the atoms was calculated. Each cell was relaxed again after the La had been pushed 0.3 Å off its place, so that no symmetry could hold it. That gained no more than 0.02 eV. A lower form may still have been missed. Zero-point motion and the entropy of vibrations are left out."]}, "run_times": {"this_property": ["Choice of a supercell: 4 s on 16 vCPUs (AMD EPYC).", "r²SCAN single point, 7 runs: from 17 s (7 atoms, 1,728 k-points) to 78 s (63 atoms, 192 k-points) on 16 vCPUs (AMD EPYC), summing to 3.8 min.", "r²SCAN relaxation in a fixed cell, 6 runs (63 atoms, 3×3×3 k-mesh): from 15 s (4 steps) to 45 s (5 steps) on 16 vCPUs (AMD EPYC), summing to 2.9 min.", "Together these used 1.8 vCPU-hours.", "Its runs, timed or not, include those on the perfect crystal, but not any shared ones behind its elements' energies and its competing phases."]}}